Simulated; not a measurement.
{"formula": "Cs3Mo2Cl9", "space_group": "P6_3/mmc", "property": "phonon spectrum", "method": {"name": "harmonic phonons by finite displacements in r²SCAN+U+rVV10", "program": "The DFT code for the forces and phonopy 4.13 for the interpolation, with our own scripts for the force constants and sums", "known_error": "In our tests of r²SCAN on magnetic insulators, mostly with a U, the highest optical frequency at Γ, without any longitudinal shift, was typically 1% from the measured one and at worst 35% (17 crystals), and the entropy, which lacks the spins' part, up to 22% too low (4)."}, "notes": ["The force constants are from frozen waves at 6 distinct wavevectors, on a superlattice that is at least 14 Å across.", "Its magnetic state has less symmetry than its space group, as has any distortion that comes with it, which can split modes, and where it makes two kinds of one named point, the softer is listed.", "The LO–TO splitting is from Born charges and ε∞ found by perturbation theory with PBEsol+U, on the crystal as relaxed in PBEsol+U, with a U of 4.38 eV on Mo, so the longitudinal modes and the highest frequency are less sure than the rest.", "The sums over the modes are given whether or not the crystal survives to each temperature, and leave out anharmonicity, thermal expansion and the spins' part.", "An instability between the calculated wavevectors could be missed, as could a weak one to a uniform strain.", "The Debye temperature is that of a Debye spectrum with the same mean frequency, and can lie far from the usual one, which rests on the sound waves.", "The dispersion's lines are in the reciprocal axes of the conventional cell, and run from Γ up to the wave that doubles the primitive cell. A point with * is interpolated, which is least sure for the lowest branches, and can make a real mode imaginary. At ζ = 0 the longitudinal modes have their shift for that direction. The moments make some equivalent directions unlike. Each line is only one of those, and its indices don't say which.", "The remaining notes are on the crystal's structure and ground state.", "r²SCAN+U+rVV10 can choose the wrong magnetic order, or give one to a crystal that really has none."], "caution": "The crystal's structure or ground state is in some doubt; see the notes after the results.", "structure": {"cell": {"a": 7.224, "c": 18.09}, "sites": [["Cs", "2b", 0, 0, 0.25], ["Cs", "4f", "1/3", "2/3", 0.0744], ["Mo", "4f", "1/3", "2/3", 0.662], ["Cl", "6h", 0.5073, 0.0146, 0.25], ["Cl", "12k", 0.1724, 0.3448, 0.5891]], "relaxed_in": "r²SCAN+U+rVV10 (U = 2.7 eV on Mo)", "starting_structure": "a measured one from the Crystallography Open Database"}, "values": {"has_imaginary_modes": false, "highest_frequency_cm-1": 341, "optical_frequencies_at_gamma_cm-1": [25, 25, 28, 28, 38, 44, 44, 52, 52, 54, 54, 54, 54, 56, 56, 65, 65, 65, 65, 70, 70, 70, 70, 71, 73, 73, 75, 94, 94, 94, 98, 100, 100, 106, 107, 127, 127, 128, 128, 133, 133, 141, 141, 144, 144, 150, 150, 150, 150, 156, 158, 161, 161, 162, 162, 164, 165, 201, 201, 201, 201, 241, 251, 251, 251, 251, 252, 276, 276, 307, 307, 312, 312, 316, 316, 318, 321, 321, 337, 338, 340], "frequencies_at_zone_boundary_cm-1": {"A": [13, 13, 13, 13, 25, 25, 38, 38, 38, 38, 53, 53, 53, 53, 53, 53, 57, 57, 68, 68, 68, 68, 71, 71, 71, 71, 72, 72, 73, 73, 96, 96, 98, 98, 98, 98, 106, 106, 127, 127, 127, 127, 133, 133, 143, 143, 143, 143, 150, 150, 150, 150, 159, 159, 161, 161, 161, 161, 165, 165, 201, 201, 201, 201, 251, 251, 251, 251, 252, 252, 276, 276, 309, 309, 309, 309, 319, 319, 320, 320, 336, 336, 339, 339], "M": [29, 33, 38, 39, 42, 43, 48, 48, 48, 49, 50, 52, 53, 56, 58, 60, 63, 65, 65, 66, 66, 69, 69, 69, 70, 72, 78, 79, 83, 85, 99, 100, 101, 103, 103, 104, 105, 108, 124, 126, 128, 130, 136, 137, 138, 139, 143, 145, 146, 147, 149, 151, 154, 157, 158, 158, 158, 159, 162, 163, 201, 201, 202, 202, 238, 240, 251, 251, 260, 260, 268, 268, 306, 310, 311, 313, 315, 316, 320, 326, 328, 328, 331, 341], "L": [33, 33, 35, 35, 45, 45, 46, 46, 50, 50, 50, 50, 54, 54, 60, 60, 63, 63, 66, 66, 67, 67, 70, 70, 70, 70, 79, 79, 84, 84, 98, 98, 102, 102, 105, 105, 106, 106, 126, 126, 128, 128, 137, 137, 138, 138, 143, 143, 147, 147, 151, 151, 155, 155, 158, 158, 158, 158, 163, 163, 201, 201, 202, 202, 239, 239, 251, 251, 260, 260, 268, 268, 308, 308, 313, 313, 318, 318, 319, 319, 329, 329, 337, 337]}, "dispersion_cm-1": {"(ζ, 0, 0)": {"ζ = 0": [0, 0, 0, 25, 25, 27, 27, 38, 44, 44, 52, 52, 54, 54, 54, 54, 56, 56, 65, 65, 65, 65, 70, 70, 70, 71, 73, 73, 75, 82, 94, 94, 94, 98, 100, 103, 106, 107, 127, 127, 128, 128, 133, 133, 141, 142, 144, 144, 150, 150, 150, 150, 156, 158, 161, 161, 162, 163, 164, 165, 201, 201, 201, 201, 241, 251, 251, 251, 252, 253, 276, 276, 307, 307, 312, 312, 316, 316, 318, 321, 337, 337, 338, 340], "ζ = 1/4*": [18, 21, 32, 33, 33, 38, 41, 44, 49, 49, 51, 52, 53, 55, 55, 56, 57, 57, 62, 64, 65, 68, 69, 71, 72, 73, 77, 79, 79, 81, 96, 98, 99, 100, 102, 103, 104, 106, 125, 126, 129, 129, 134, 135, 139, 142, 143, 144, 148, 149, 150, 150, 155, 157, 160, 160, 160, 161, 163, 163, 201, 201, 201, 202, 239, 246, 251, 251, 255, 255, 273, 274, 307, 308, 312, 314, 316, 316, 321, 323, 331, 332, 334, 340], "ζ = 1/2": [29, 33, 38, 39, 42, 43, 48, 48, 48, 49, 50, 52, 53, 56, 58, 60, 63, 65, 65, 66, 66, 69, 69, 69, 70, 72, 78, 79, 83, 85, 99, 100, 101, 103, 103, 104, 105, 108, 124, 126, 128, 130, 136, 137, 138, 139, 143, 145, 146, 147, 149, 151, 154, 157, 158, 158, 158, 159, 162, 163, 201, 201, 202, 202, 238, 240, 251, 251, 260, 260, 268, 268, 306, 310, 311, 313, 315, 316, 320, 326, 328, 328, 331, 341]}, "(ζ, ζ, 0)": {"ζ = 0": [0, 0, 0, 25, 25, 27, 27, 38, 44, 44, 52, 52, 54, 54, 54, 54, 56, 56, 65, 65, 65, 65, 70, 70, 70, 71, 73, 73, 75, 82, 94, 94, 94, 98, 100, 103, 106, 107, 127, 127, 128, 128, 133, 133, 141, 142, 144, 144, 150, 150, 150, 150, 156, 158, 161, 161, 162, 163, 164, 165, 201, 201, 201, 201, 241, 251, 251, 251, 252, 253, 276, 276, 307, 307, 312, 312, 316, 316, 318, 321, 337, 337, 338, 340], "ζ = 1/3*": [35, 37, 42, 44, 46, 47, 48, 48, 48, 49, 51, 51, 53, 53, 56, 59, 63, 63, 66, 66, 67, 67, 72, 72, 72, 72, 76, 77, 86, 86, 100, 100, 102, 102, 102, 105, 105, 106, 125, 126, 126, 131, 138, 138, 138, 142, 142, 142, 147, 149, 149, 149, 155, 155, 157, 157, 159, 159, 161, 162, 200, 200, 203, 203, 238, 238, 250, 251, 262, 262, 266, 267, 308, 308, 313, 314, 314, 322, 322, 325, 326, 329, 330, 337], "ζ = 1/2": [29, 33, 38, 39, 42, 43, 48, 48, 48, 49, 50, 52, 53, 56, 58, 60, 63, 65, 65, 66, 66, 69, 69, 69, 70, 72, 78, 79, 83, 85, 99, 100, 101, 103, 103, 104, 105, 108, 124, 126, 128, 130, 136, 137, 138, 139, 143, 145, 146, 147, 149, 151, 154, 157, 158, 158, 158, 159, 162, 163, 201, 201, 202, 202, 238, 240, 251, 251, 260, 260, 268, 268, 306, 310, 311, 313, 315, 316, 320, 326, 328, 328, 331, 341]}, "(0, 0, ζ)": {"ζ = 0": [0, 0, 0, 25, 25, 27, 27, 38, 44, 44, 52, 52, 54, 54, 54, 54, 56, 56, 65, 65, 65, 70, 70, 70, 70, 71, 73, 73, 75, 77, 94, 94, 94, 98, 100, 100, 106, 107, 127, 127, 128, 128, 133, 133, 141, 141, 144, 144, 150, 150, 150, 150, 158, 161, 161, 161, 161, 162, 164, 165, 201, 201, 201, 201, 251, 251, 251, 251, 251, 252, 276, 276, 307, 307, 312, 312, 316, 316, 321, 321, 334, 337, 338, 340], "ζ = 1/4*": [6, 6, 13, 19, 19, 32, 32, 34, 42, 42, 53, 53, 53, 54, 54, 54, 56, 57, 66, 66, 68, 70, 70, 71, 71, 72, 72, 72, 75, 76, 95, 95, 95, 98, 100, 100, 106, 107, 127, 127, 127, 128, 133, 133, 142, 142, 143, 143, 150, 150, 150, 150, 159, 160, 161, 161, 161, 161, 164, 165, 201, 201, 201, 201, 251, 251, 251, 251, 251, 252, 276, 276, 307, 308, 311, 311, 318, 318, 321, 321, 335, 337, 339, 339], "ζ = 1/2": [13, 13, 13, 13, 25, 25, 38, 38, 38, 38, 53, 53, 53, 53, 53, 53, 57, 57, 68, 68, 68, 68, 71, 71, 71, 71, 72, 72, 73, 73, 96, 96, 98, 98, 98, 98, 106, 106, 127, 127, 127, 127, 133, 133, 143, 143, 143, 143, 150, 150, 150, 150, 159, 159, 161, 161, 161, 161, 165, 165, 201, 201, 201, 201, 251, 251, 251, 251, 252, 252, 276, 276, 309, 309, 309, 309, 319, 319, 320, 320, 336, 336, 339, 339]}}, "density_of_states": {"bin_width_cm-1": 20, "percent_of_modes": [1, 5, 15, 13, 5, 6, 8, 14, 4, 0, 5, 1, 5, 3, 0, 8, 7, 0]}, "mean_frequency_cm-1": 148, "mean_frequency_by_element_cm-1": {"Cs": 56, "Mo": 180, "Cl": 172}, "debye_temperature_of_the_mean_frequency_K": 284, "widest_gap_cm-1": 35, "branch_groups": [{"branches": 30, "range_cm-1": [0, 86], "kinetic_energy_percent": {"Cs": 58, "Cl": 29, "Mo": 13}}, {"branches": 8, "range_cm-1": [94, 107], "kinetic_energy_percent": {"Cl": 86, "Mo": 10}}, {"branches": 22, "range_cm-1": [124, 165], "kinetic_energy_percent": {"Cl": 89, "Mo": 11}}, {"branches": 4, "range_cm-1": [200, 203], "kinetic_energy_percent": {"Cl": 92}}, {"branches": 8, "range_cm-1": [238, 276], "kinetic_energy_percent": {"Cl": 88, "Mo": 12}}, {"branches": 12, "range_cm-1": [306, 341], "kinetic_energy_percent": {"Cl": 69, "Mo": 31}}], "zero_point_energy_meV_per_atom": 27.5, "vibrational_free_energy_meV_per_atom": {"50 K": 26, "100 K": 20, "200 K": -5, "298 K": -41, "600 K": -194, "1000 K": -457}, "vibrational_entropy_J_per_K_mol_atoms": {"50 K": 7.1, "100 K": 16.7, "200 K": 30.5, "298 K": 39.6, "600 K": 56.5, "1000 K": 69.2}, "isochoric_heat_capacity_J_per_K_mol_atoms": {"50 K": 10.4, "100 K": 17.2, "200 K": 22.1, "298 K": 23.6, "600 K": 24.6, "1000 K": 24.8}, "isochoric_specific_heat_at_298_K_J_per_g_K": 0.363, "mean_on_site_force_constant_N_per_m": {"Cs": 27, "Mo": 252, "Cl": 77}, "rms_displacement_along_one_axis_at_298_K_Å": {"Cs": 0.158, "Mo": 0.124, "Cl": 0.151}, "rms_displacement_along_one_axis_at_0_K_Å": {"Cs": 0.05, "Mo": 0.042, "Cl": 0.062}, "rms_displacement_by_axis_at_298_K_Å": {"Cs": {"c": 0.166, "perpendicular to c": 0.155}, "Mo": {"c": 0.131, "perpendicular to c": 0.121}, "Cl": {"c": 0.155, "perpendicular to c": 0.148}}}, "ground_state": {"method": "r²SCAN+U+rVV10", "program": "dft", "energy_above_hull_meV_per_atom": 0, "magnetic_order": "antiferromagnetic"}, "notes_on_the_results": {"notes": ["The optical frequencies at Γ are without the shift of the longitudinal modes, which takes none above the highest.", "The zone's boundary is listed only where a wave doubles the cell. The softest mode there has 45% of its kinetic energy on Cs, 35% on Cl and 20% on Mo, and moves the atoms mostly perpendicular to c.", "The forces are those of its calculated antiferromagnetic order at 0 K.", "The remaining notes are on the crystal's structure and ground state.", "A U works against bonds between atoms of Mo or W, and favours moments in their place. In this crystal, atoms of Mo or W have moments, and their polyhedra share edges or faces. Not all such neighbours really bond. But if these do, their moments, their couplings and the gap may be false, and a form with shorter bonds may be more stable.", "The gap in r²SCAN+U+rVV10 may be too narrow, but a U on Mo or W can also open a gap in a crystal that is really a metal."]}, "run_times": {"this_property": ["r²SCAN+U+rVV10 single point, 110 runs (spin-polarised): from 39 s (56 atoms, 12 k-points) to 2.6 min (112 atoms, 6 k-points) on 16 vCPUs, summing to 2.3 h.", "PBEsol+U single point, 2 runs (56 atoms, spin-polarised): 18 s (8 k-points) and 37 s (30 k-points) on 16 vCPUs (AMD EPYC).", "PBEsol+U relaxation (56 atoms, 8 k-points, spin-polarised, 6 steps): 31 s on 16 vCPUs (AMD EPYC).", "PBEsol+U single point with band energies, 2 runs (56 atoms, 30 k-points, spin-polarised): 77 s (bands at 30 k-points) and 86 s (bands at 29 k-points) on 16 vCPUs (AMD EPYC).", "PBEsol+U DFPT permittivity and Born charges with their ground state (56 atoms, 6 k-points, further k-points of its own for the field's response, spin-polarised): 1.8 min on 16 vCPUs (AMD EPYC).", "phonopy, phonon spectrum and thermal properties from given force constants (28 atoms): 4 s on 4 vCPUs (AMD EPYC).", "phonopy, phonon density of states from given force constants (28 atoms): 2 s on 4 vCPUs (AMD EPYC).", "phonopy, phonon dispersion from given force constants (28 atoms): 2 s on 4 vCPUs (AMD EPYC).", "Together these used 38 vCPU-hours."]}}